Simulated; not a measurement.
{"formula": "Sn3W(PO4)6", "space_group": "R3", "property": "band gap", "method": {"name": "HSE06, without phonons or spin–orbit coupling, but for the values that name the coupling", "program": "dft"}, "notes": ["HSE06's band edges were sought on its k-mesh, at points where the ground state's bands lie at or near their edges, and where its own levels pointed to a narrower gap. So a place that symmetry doesn't fix is usually taken from those bands, and is only rough.", "The change that spin–orbit coupling makes to the gap is from HSE06 made self-consistent with it.", "Coordinates of k are in the reciprocal axes of the conventional cell."], "values": {"band_gap_eV": 4.22, "gap_type": "direct", "valence_top_at": "near k = (0, 0, 0.45)", "conduction_bottom_at": "near k = (0, 0, 0.45)", "least_direct_gap_eV": 4.22, "band_gap_with_spin_orbit_eV": 4.09, "gap_type_with_spin_orbit": "indirect, but nearly direct", "least_direct_gap_with_spin_orbit_eV": 4.1}, "structure": {"cell": {"a": 8.501, "c": 22.473}, "sites": [["Sn", "3a", 0, 0, 0], ["Sn", "3a", 0, 0, 0.2136], ["Sn", "3a", 0, 0, 0.5054], ["W", "3a", 0, 0, 0.7152], ["P", "9b", 0.0466, 0.3797, 0.2737], ["P", "9b", 0.0533, 0.6702, 0.7756], ["O", "9b", 0.0072, 0.8092, 0.0507], ["O", "9b", 0.026, 0.2052, 0.9491], ["O", "9b", 0.0723, 0.2211, 0.5568], ["O", "9b", 0.0873, 0.2262, 0.2645], ["O", "9b", 0.1528, 0.4825, 0.3319], ["O", "9b", 0.1555, 0.6709, 0.4309], ["O", "9b", 0.1772, 0.7284, 0.1207], ["O", "9b", 0.1879, 0.7442, 0.8269]], "relaxed_in": "r²SCAN", "starting_structure": "a calculated one from the Alexandria database"}, "ground_state": {"method": "r²SCAN", "program": "dft", "energy_above_hull_meV_per_atom": 5, "band_gap_eV": 3.15, "band_gap_with_spin_orbit_eV": 3.02, "magnetic_order": "none"}, "notes_on_the_results": {"notes": ["The conduction bands are as low at the zone-boundary point k = (0, 0.5, 1), to within 0.01 eV."], "on_the_method": {"known_error": "In our tests on 35 oxides of early transition metals to which it gave over 4 eV, HSE06's gap was always wider than the measured one, mostly an edge of absorption, by 1.0 eV on average."}}, "run_times": {"this_property": ["HSE06 single point with band energies, 2 runs (34 atoms): 32 s (2×2×2 k-mesh, bands at 2 k-points) and 61 s (16 k-points, bands at 3 k-points) on 16 vCPUs (AMD EPYC).", "HSE06+SOC single point with band energies (34 atoms, 2×2×2 k-mesh, bands at 2 k-points): 3.1 min on 32 vCPUs (AMD EPYC).", "Together these used 2.1 vCPU-hours."]}}